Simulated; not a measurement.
{"formula": "Ru4Al13", "space_group": "C2/m", "property": "surface energy and work function", "of": {"face": "(0 0 1)", "terminations": ["Al, with Al at 0.13 Å and 2 Ru at 0.76 Å beneath it as cut", "2 Al, with 4 Al at 0.77 Å beneath it as cut"]}, "method": {"name": "r²SCAN on a slab", "program": "dft", "known_error": "In our r²SCAN tests, work functions were 0.2 eV too low on average and up to 0.7 (37 faces of 16 crystals), and five elements' mean surface energies within 21% of measurement; compounds' are untested."}, "notes": ["The surface stress is rough: in our test on one face of a metal, it went from 0.8 to 1.9 N/m with the mesh and the thickness.", "The cut breaks 30.9 Al–Al (2.57 to 3.17 Å) and 12.4 Ru–Al (2.52 to 2.62 Å) bonds per nm², for the two new faces together.", "The slab's two sides differ, so its energy and stress are their means, and any pair of numbers is in the order of the terminations.", "The slab is bare and stoichiometric. A learned potential (PET-OMat) chose its cut and starting positions, from which r²SCAN relaxed it, with its middle held. A reconstruction may have been missed, and no other thickness was tried."], "structure": {"cell": {"a": 15.862, "b": 8.163, "c": 12.695, "beta": 107.77}, "sites": [["Ru", "4i", 0.0982, 0, 0.875], ["Ru", "4i", 0.0991, 0, 0.5154], ["Ru", "4i", 0.4085, 0, 0.5127], ["Ru", "4i", 0.4148, 0, 0.1174], ["Ru", "8j", 0.1813, 0.2973, 0.2221], ["Al", "2a", 0, 0, 0], ["Al", "4h", 0, 0.2495, 0.5], ["Al", "4i", 0.0178, 0, 0.6702], ["Al", "4i", 0.1754, 0, 0.2154], ["Al", "4i", 0.1886, 0, 0.7259], ["Al", "4i", 0.2619, 0, 0.5494], ["Al", "4i", 0.2649, 0, 0.9562], ["Al", "4i", 0.4192, 0, 0.7152], ["Al", "4i", 0.428, 0, 0.9198], ["Al", "4i", 0.4319, 0, 0.3256], ["Al", "8j", 0.0092, 0.2332, 0.1696], ["Al", "8j", 0.1331, 0.2168, 0.3917], ["Al", "8j", 0.1362, 0.2227, 0.0192], ["Al", "8j", 0.1789, 0.278, 0.836], ["Al", "8j", 0.1858, 0.28, 0.6092]], "relaxed_in": "r²SCAN", "starting_structure": "a calculated one from the Materials Project", "slab": {"atoms": 51, "thickness_A": 12.1, "surface_cell": {"a": 8.16, "b": 8.92, "gamma": 117.2}}}, "values": {"mean_surface_energy_J_per_m2": 1.68, "work_function_eV": [4.41, 4.22], "mean_tensile_surface_stress_averaged_over_directions_N_per_m": 2.3, "outer_atoms_move_out_from_slab_middle_A": [{"Al": -0.11}, {"Al": -0.14}]}, "ground_state": {"method": "r²SCAN", "program": "dft", "energy_above_hull_meV_per_atom": 0, "magnetic_order": "none"}, "notes_on_the_results": {"notes": ["Another cut of this face gives 1.72 J/m², as the mean of its two sides."]}, "run_times": {"this_property": ["The learned potential PET-OMat, first guess at the structure, which DFT may not use (51 atoms): 11 s on 4 vCPUs (AMD EPYC).", "The learned potential PET-OMat, screening and relaxations of candidate slabs, 5 runs: from 10 s (at most 112 atoms) to 5.2 min (at most 112 atoms, 8 faces) on 16 vCPUs (AMD EPYC), summing to 15 min.", "r²SCAN relaxation in a fixed cell, 4 runs (cell with vacuum): from 53 s (51 atoms, 25 k-points, 6 steps) to 14 min (153 atoms, 10 k-points, 16 steps) on 16 vCPUs (AMD EPYC), summing to 20 min.", "r²SCAN single point, 8 runs: from 54 s (51 atoms, 49 k-points, cell with vacuum) to 7.0 min (153 atoms, 20 k-points, cell with vacuum) on 16 vCPUs, summing to 27 min.", "Together these used 16 vCPU-hours.", "These runs were for 4 cuts of its faces together."]}}